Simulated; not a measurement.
{"formula": "Zr3Ti3N", "space_group": "Fd-3m", "property": "electric field gradients and quadrupole couplings", "method": {"name": "r²SCAN", "program": "dft", "known_error": "In our tests on 74 crystals, none a known magnet or with a U, 83 quadrupole couplings lay typically 10% from the measured ones, but small ones can be far off, and in four salts with nearly degenerate d orbitals Fe's Mössbauer splittings were mostly 1.6 to 3 times too large."}, "notes": ["The gradients are for atoms at rest. Vzz is the tensor's principal value of largest size. A coupling is the size of eQVzz/h, for the isotope's tabulated quadrupole moment Q (Stone, IAEA, INDC(NDS)-0833, 2021). A site's number counts its element's sites in the structure's order.", "The gradients are those of the magnetic state, whose order, uneven filling of the orbitals or slight distortion can give a site a gradient or an asymmetry that the structure's symmetry forbids. Where it makes a site's atoms differ, the largest is given. An NQR line leaves out the hyperfine field of that order, which would split it.", "The remaining notes are on the crystal's structure and ground state.", "r²SCAN can give a metal moments that are too large, or that the real one lacks, and can choose the wrong order."], "caution": "Some of these results are doubtful; see the notes after them.", "values": {"sites": {"Zr": {"Vzz_1e21_V_per_m2": 10.1, "asymmetry": 0.69, "isotope": "91Zr", "quadrupole_coupling_size_MHz": 43.2, "highest_NQR_line_MHz": 12.0}, "Ti1": {"Vzz_1e21_V_per_m2": 4.16, "asymmetry": 0.0, "isotope": "49Ti", "quadrupole_coupling_size_MHz": 24.8, "highest_NQR_line_MHz": 5.32}, "Ti2": {"Vzz_1e21_V_per_m2": -2.76, "asymmetry": 0.0, "isotope": "49Ti", "quadrupole_coupling_size_MHz": 16.5, "highest_NQR_line_MHz": 3.53}, "N": {"Vzz_1e21_V_per_m2": 0.46, "asymmetry": 0.0, "Vzz_axis": "along ⟨111⟩", "isotope": "14N", "quadrupole_coupling_size_MHz": 0.229, "highest_NQR_line_MHz": 0.172}}}, "structure": {"origin_choice": 2, "cell": {"a": 12.529}, "sites": [["Zr", "48f", 0.4444, 0.125, 0.125], ["Ti", "16c", 0, 0, 0], ["Ti", "32e", 0.207, 0.207, 0.207], ["N", "16d", 0.5, 0.5, 0.5]], "relaxed_in": "r²SCAN", "starting_structure": "a calculated one from the Alexandria database"}, "ground_state": {"method": "r²SCAN", "program": "dft", "energy_above_hull_meV_per_atom": 106, "magnetic_order": "ferromagnetic"}, "notes_on_the_results": {"notes": ["Among the atoms of N, Vzz lies along 4 different directions.", "By Löwdin's projections, N's p orbital along the axis of Vzz holds 1.39 electrons, and the two across it 1.41 each on average. These counts move charge from anions to cations, so they compare only between sites with like neighbours, and to about 0.03 electron. In our tests an imbalance of under 0.2 electron followed the gradient poorly.", "At Zr, Ti1 and Ti2, a coarser mesh of k-points may change the gradient by up to a quarter, or by 0.04 × 10²¹ V/m² where it is small."]}, "run_times": {"this_property": ["r²SCAN single point with electric field gradients, 2 runs (28 atoms, spin-polarised): 29 s (5×5×5 k-mesh) and 38 s (6×6×6 k-mesh) on 16 vCPUs.", "r²SCAN single point (28 atoms, 6×6×6 k-mesh, spin-polarised): 37 s on 16 vCPUs (AMD EPYC).", "Together these used 28 vCPU-minutes."]}}